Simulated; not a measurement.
{"formula": "Sc8NiAu2", "space_group": "C2/m", "property": "relaxed structure and formation energy", "method": {"name": "r²SCAN", "program": "our DFT code", "known_error": "On magnetic metals in our tests, it missed measured formation enthalpies by 0.08 eV per atom and volumes by 2% on average. Its competing phases and elements may have used any of our builds. Put on one zero, their energies agreed within 0.13 meV per atom in nine of ten, but about one magnetic run in fifty ended in another state."}, "notes": ["A learned potential took the relaxation's first steps, and DFT finished it. No distortion of lower symmetry was looked for, except any that an order of spins or orbitals brings, so the crystal may be unstable against one.", "The values with spin–orbit coupling rest on a further run, with no atom moved and the spins started along c. All the others leave it out. In our tests on six compounds, our DFT code and VASP differed by 0.01 eV per atom on average in the coupling's effect on the formation energy.", "The hull is built from a list of measured and predicted phases of these elements, in the same method. Most of those were relaxed by a learned potential and then loosely by DFT, which in a few left the potential's cell as it was.", "In our tests the cohesive energies of 22 transition metals missed by 0.4 eV per atom on average, and a compound carries its elements' errors in proportion.", "The states at the Fermi level are averaged over about 0.1 eV.", "A label such as Sc1 counts that element's sites, in the structure's order.", "The formation energy is relative to hcp Sc (ferromagnetic in r²SCAN, unlike the real metal; the moments lower that metal by about 40 meV per Sc atom), ferromagnetic fcc Ni and fcc Au.", "Our list of phases has no other structure of this formula, so none was compared.", "r²SCAN can give a metal moments that are too large, or that the real one lacks, and can choose the wrong order."], "caution": "Some of these results are doubtful; see the notes after them.", "values": {"formation_energy_eV_per_atom": -0.456, "energy_above_hull_meV_per_atom": 28, "cohesive_energy_eV_per_atom": 4.43, "band_gap_eV": 0.0, "states_at_fermi_level_per_eV_per_atom": 0.46, "unenhanced_sommerfeld_coefficient_mJ_per_K2_per_mol_of_atoms": 1.09, "density_g_per_cm3": 5.84, "volume_Å3_per_atom": 21.0, "magnetic_order": "ferromagnetic", "kind_of_order_is_decided_in_this_method": false, "net_moment_μB_per_formula_unit": 1.99, "formation_energy_with_spin_orbit_eV_per_atom": -0.478, "band_gap_with_spin_orbit_eV": 0.0, "states_at_fermi_level_with_spin_orbit_per_eV_per_atom": 0.48, "dimensions_of_bonding": 3, "is_polar": false, "nearest_neighbours_Å": {"Sc–Ni": 2.64, "Sc–Au": 2.7}, "neighbours": {"Sc1": "1 Ni at 2.73 Å, 2 Au at 3.03 Å and 10 Sc at 3.10 to 3.63 Å", "Sc2": "1 Ni at 2.64 Å, 3 Au (1 at 2.72 and 2 at 2.98 Å) and 9 Sc at 3.13 to 3.67 Å", "Sc3": "3 Au (1 at 2.70 and 2 at 3.04 Å) and 10 Sc at 3.13 to 3.56 Å", "Sc4": "1 Au at 2.73 Å, 2 Ni at 2.84 Å and 10 Sc at 3.08 to 3.63 Å", "Ni": "8 Sc (2 at 2.64, 2 at 2.73 and 4 at 2.84 Å) [cube]", "Au": "9 Sc at 2.70 to 3.04 Å"}, "lowest_mixture_of_other_formulas": [{"formula": "Sc2Au", "space_group": "Pnma", "share_of_atoms": 0.545, "formation_energy_eV_per_atom": -0.715, "structure_is_from": "the Materials Project"}, {"formula": "Sc3Ni", "space_group": "Pnma", "share_of_atoms": 0.364, "formation_energy_eV_per_atom": -0.257, "structure_is_by_analogy": true}, {"formula": "Sc", "share_of_atoms": 0.091}], "energy_above_that_mixture_meV_per_atom": 28}, "structure": {"cell": {"a": 16.003, "b": 4.784, "c": 6.355, "beta": 108.24}, "sites": [["Sc", "4i", 0.0923, 0, 0.4407], ["Sc", "4i", 0.1595, 0, 0.9612], ["Sc", "4i", 0.3006, 0, 0.7033], ["Sc", "4i", 0.4747, 0, 0.2143], ["Ni", "2a", 0, 0, 0], ["Au", "4i", 0.3162, 0, 0.2926]], "relaxed_in": "r²SCAN", "before_relaxation": {"source": "a guess, made by putting other elements into a known structure and scaling its cell", "space_group": "C2/m", "cell": {"a": 16.082, "b": 4.796, "c": 6.35, "beta": 108.49}, "sites": [["Sc", "4i", 0.0931, 0, 0.4439], ["Sc", "4i", 0.1662, 0, 0.9717], ["Sc", "4i", 0.3024, 0, 0.6893], ["Sc", "4i", 0.4705, 0, 0.2115], ["Ni", "2a", 0, 0, 0], ["Au", "4i", 0.3175, 0, 0.2898]]}}, "notes_on_the_results": {"notes": ["The magnetic order is undecided, since the lowest states are too close to rank with confidence."]}, "run_times": {"relaxation_and_ground_state": ["The learned potential PET-OMat, first guess at the structure, which DFT may not use (11 atoms): 7 s on 4 vCPUs (Intel Xeon).", "Our DFT code, r²SCAN single point, 2 runs (11 atoms): 22 s (48 k-points, spin-polarised) and 30 s (144 k-points, light settings) on 4 vCPUs (Intel Xeon).", "Our DFT code, r²SCAN single point, 21 runs (spin-polarised): from 12 s (11 atoms, 144 k-points, light settings) to 4.4 min (44 atoms, 72 k-points, light settings) on 16 vCPUs, summing to 26 min.", "Our DFT code, r²SCAN relaxation, 2 runs (spin-polarised): 53 s (11 atoms, 200 k-points, 6 steps) and 2.0 min (22 atoms, 216 k-points, 5 steps) on 16 vCPUs (Intel Xeon).", "Our DFT code, r²SCAN single point with band energies (11 atoms, 432 k-points, bands at 338 k-points, spin-polarised): 76 s on 16 vCPUs (Intel Xeon).", "Our DFT code, r²SCAN single point with density of states (11 atoms, 100 k-points, 800-point k-mesh for the density of states, spin-polarised): 19 s on 16 vCPUs (Intel Xeon).", "Our DFT code, r²SCAN+SOC single point with density of states (11 atoms, 100 k-points, 800-point k-mesh for the density of states): 3.4 min on 16 vCPUs (Intel Xeon).", "Together these used 9.2 vCPU-hours."]}}